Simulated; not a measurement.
{"formula": "In(SeO3)(OH)", "space_group": "P-1", "property": "lattice thermal conductivity", "of": {"temperature_K": 600}, "method": {"name": "the phonons' Boltzmann equation with three-phonon, four-phonon and isotope scattering, and wave-like tunnelling between branches, on forces from r²SCAN", "program": "The DFT code, phono3py 4.13 and FourPhonon 1.3, with our own scripts for the force constants", "known_error": "In our tests near 300 K, some in PBEsol, crystals that were too anharmonic for this method or had imaginary modes came out at 0.3 to 4 times the measured value."}, "notes": ["The crystal is taken as perfectly ordered, and any mixing of its elements on one kind of site, as in a solid solution, would usually lower the conductivity, and greatly if their masses differ widely.", "An element's sites are numbered in the order in which the structure lists them.", "Wavevectors q are in the reciprocal axes of the conventional cell.", "The remaining notes are on the crystal's structure and ground state.", "The gap in r²SCAN is typically 20 to 30% too narrow, by our tests."], "caution": "Some of these results are doubtful; see the notes after them.", "structure": {"cell": {"a": 5.686, "b": 8.051, "c": 8.171, "alpha": 87.96, "beta": 79.69, "gamma": 83.1}, "sites": [["In", "2i", 0.1075, 0.0211, 0.1857], ["In", "2i", 0.308, 0.6853, 0.4862], ["H", "2i", 0.1564, 0.2393, 0.3918], ["H", "2i", 0.4873, 0.0792, 0.6972], ["Se", "2i", 0.102, 0.3596, 0.765], ["Se", "2i", 0.4285, 0.7297, 0.8817], ["O", "2i", 0.0082, 0.2146, 0.3598], ["O", "2i", 0.1432, 0.1565, 0.7074], ["O", "2i", 0.151, 0.5647, 0.3056], ["O", "2i", 0.1677, 0.8656, 0.959], ["O", "2i", 0.3269, 0.4367, 0.615], ["O", "2i", 0.3549, 0.8826, 0.3148], ["O", "2i", 0.36, 0.1806, 0.0469], ["O", "2i", 0.4737, 0.7852, 0.678]], "relaxed_in": "r²SCAN", "starting_structure": "a calculated one from the Materials Project"}, "values": {"conductivity_W_per_m_K": null}, "ground_state": {"method": "r²SCAN", "program": "dft", "energy_above_hull_meV_per_atom": 0, "magnetic_order": "none"}, "notes_on_the_results": {"notes": ["The conductivity isn't settled, since the calculation gives its phonons a mean width of 81.3% of their frequencies, counting none as over 100%, which is too wide for the method, whose limit is 8%. That width may be the method's error, since the crystal has stiff bonds, with phonons up to 3678 cm⁻¹, and where such bonds swing, as in a molecular ion, this method can overstate four-phonon scattering. Without four-phonon scattering, whose calculated rates are unsure once they are so high, the mean width would be 7.7%. The fitted force constants give no imaginary phonon.", "The mesh of phonons is too coarse for it. The solution itself came to 0.81 W/(m K), as a mean over directions. That and the figures below may be far off, and count as no values. In our tests, crystals that were too anharmonic mostly came out at 0.4 to 0.9 times their measured conductivities, but CuI at 4 times. The force constants were fitted to the forces in 142 randomly displaced supercells, with Born charges found by perturbation theory with r²SCAN.", "By direction, the solution came to 1.15 W/(m K) along a, 0.71 along b and 0.66 along c, and its principal values are 0.62, 0.64 and 1.19. The lowest lies 41° from c.", "The heat capacity is 2.75 MJ/(m³ K). In displacements as large as classical thermal motion's, the cubic forces are 25% of the harmonic ones. The strongest bonds set that figure, which says little of a loosely held atom. Over all the modes, most of which carry little heat, the phonons' widths are on average 81.3% of their frequencies, and would be 7.7% without four-phonon scattering. Four-phonon collisions make 71% of the scattering of those that carry the heat.", "Half of the heat is carried by phonons below 30 cm⁻¹, and nine tenths below 65, in a spectrum that reaches 3678 and whose widest gap runs from 1064 to 3643. Half is carried by free paths of over 4.9 nm, in modes that hold 0.17% of the heat capacity. Half is carried by phonons that are faster than 2.3 km/s, and half by those that live longer than 1.8 ps. These medians follow whichever modes still carry the heat, so more scattering can raise them.", "By frequency, in steps of 20 cm⁻¹ from zero, the shares of the heat are 25, 45, 19, 3, 1, 1, 1, 1, 1 and 0%, with 5% above 200. By branch, counted from the lowest at each wavevector, the first 6 carry 39, 28, 21, 2, 1 and 1%, and the other 78 together 8%.", "These are the 8 modes with the largest shares of the heat on this mesh of 225 wavevectors, each with its number of equivalent wavevectors, its frequency, speed and lifetime, and their joint share: branch 1 at q = (0, 1/5, 0), ×2, 16 cm⁻¹, 2.3 km/s, 12 ps, 10.4%; branch 2 at q = (0, 1/5, 0), ×2, 21 cm⁻¹, 2.5 km/s, 10 ps, 9.6%; branch 1 at q = (0, 0, 1/5), ×2, 15 cm⁻¹, 2.2 km/s, 9.9 ps, 7.8%; branch 2 at q = (0, 1/5, −1/5), ×2, 31 cm⁻¹, 2.5 km/s, 4.3 ps, 3.5%; branch 3 at q = (0, 1/5, 1/5), ×2, 42 cm⁻¹, 3.1 km/s, 2.6 ps, 3.3%; branch 3 at q = (1/9, 0, 0), ×2, 29 cm⁻¹, 4.3 km/s, 1.4 ps, 2.9%; branch 3 at q = (0, 1/5, 0), ×2, 31 cm⁻¹, 3.5 km/s, 1.2 ps, 2.5%; branch 2 at q = (1/9, 0, 0), ×2, 17 cm⁻¹, 2.6 km/s, 3.2 ps, 2.5%. The modes nearest Γ also stand for the longer waves that the mesh misses, so their shares, and those of the lowest frequencies, depend on the mesh. The four-phonon rates are sampled at random, so the lifetime and share of a mode that is scattered mostly that way can be far off.", "It would be 96% higher without four-phonon scattering, the same with one isotope of each element, and the same by relaxation times. Tunnelling between modes gives 84% of it, or 0.69 W/(m K), which is left out of the shares of the heat above. Our own correction for the longest sound waves, which phono3py's mesh samples poorly, gives 4% of the conductivity. In grains of 100 nm, whose walls scatter every phonon, it is 0.80 W/(m K), or 99% as much. That includes 0.69 W/(m K) of tunnelling, which was calculated again with the walls' scattering added to the modes' widths. Of the heat in those grains, tunnelling aside, half is carried below 31 cm⁻¹ and nine tenths below 73, and the lowest three branches carry 87%. With tunnelling, the conductivity within such a grain is 1.15 W/(m K) along a, 0.68 along b and 0.65 along c. Tunnelling isn't calculated again for the mean values without four-phonon scattering and with one isotope of each element, but is held at 0.69 W/(m K).", "By the fitted force constants, the lowest optical mode at Γ is 41 cm⁻¹, with 49% of its kinetic energy on O (15% on O1 and 12% on O6), 37% on Se (22% on Se1 and 15% on Se2) and 12% on In; and the lowest mode of the waves that double the cell, at q = (0, 1/2, 1/2), is 33 cm⁻¹, with 41% of its kinetic energy on In (21% on In1 and 20% on In2), 37% on Se (19% on Se2 and 18% on Se1) and 22% on O. Under 40 cm⁻¹ the fit can be off by tens of cm⁻¹, and can hide a weak instability. A mode can be low because its atoms are heavy, so these shares needn't show which atom is held most loosely.", "At 600 K its phonons are strongly damped. Heat then also shifts their frequencies, which is left out, and can change the value by a third or more. The widths and the four-phonon share may be too high, and the conductivity too low, since the crystal has stiff bonds, with phonons up to 3678 cm⁻¹, and where such bonds swing, as in a molecular ion, this method can overstate four-phonon scattering. Hydrogen's zero-point motion is large, and its effect on the force constants is left out. In our test, r²SCAN gave LiH 1.5 times its measured conductivity, and NaH 3 times a pressed pellet's.", "A separate calculation of its harmonic spectrum, by frozen waves, found no imaginary mode at its own wavevectors.", "The remaining notes are on the crystal's structure and ground state.", "Learned potentials relaxed some other structures of this formula and put them higher, and DFT didn't calculate them, so one may still be lower."]}, "run_times": {"this_property": ["Drawing of randomly displaced supercells: 7 s on 4 vCPUs (AMD EPYC).", "r²SCAN single point, 146 runs: from 5 s (112 atoms, 2 k-points) to 67 s (140 atoms, 4 k-points) on 16 vCPUs, summing to 53 min.", "r²SCAN DFPT permittivity and Born charges with their ground state (28 atoms, 32 k-points, further k-points of its own for the field's response): 17 s on 16 vCPUs (AMD EPYC).", "phono3py and FourPhonon, phonon Boltzmann transport with three-phonon scattering and randomly sampled four-phonon processes, after a fit of force constants to given forces (28 atoms, 225 three-phonon q-points): 23 min on 32 vCPUs (AMD EPYC).", "Together these used 26 vCPU-hours."]}}